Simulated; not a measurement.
{"material": "amorphous SiO₂/largely crystalline HfO₂ with an oxide layer of 75% V and 25% Sc", "family": "dipole layers between amorphous silica and largely crystalline hafnia", "design": {"dopant": "V", "codopant": "Sc", "share": 25}, "added_cations_1e14_per_cm2": {"Sc": 1.81, "V": 5.44}, "method": "Learned potentials made this structure. NEP89 quenched the two films, and PET-MAD relaxed them, and then, with every mass set to 25 u, melted the middle of the stack at 5000 K, held it at 3200 K for 4.5 ps, cooled it to 1400 K in 9 ps and then to 100 K, and relaxed it. r²SCAN at 500 eV (PAW, Γ point, dipole correction) then relaxed it for up to 12 steps, towards 0.12 eV/Å. Atoms tagged 0 stayed where the potentials put them, and those tagged 2 moved as one body. The undoped stacks' and crystalline oxides' values were calculated beforehand in the DFT code, with the same PAW files. A threshold shift is the vacuum step of a blank, which is the same stack with a layer of HfO₂, less this stack's.", "check_against_measurements": "This method missed its check: for six elements, differences between mean shifts were 0.32 V off, where 0.25 was allowed and predicting no change gives 0.44. That supports a large change's direction, and not its size. The other quantities are unchecked. Measured with Sc alone, in other stacks: −0.05 V for a whole film of its oxide, with fixed charge taken out (Adachi et al., ECS Transactions 11(4), 157, 2007). No measured shift was compared for V.", "limits": "There is no silicon channel, gate metal or fixed charge, and the layer was put at the interface by hand. The potentials have no explicit long-range electrostatics. PET-MAD's energies favour large dipoles more than r²SCAN's do, so it probably exaggerates differences between layers. The slab's free faces can set its gap. The melt's height is fixed by an assumed volume for each oxide, which the added thickness mostly repeats.", "note": "This is one small glass. Its step scatters from glass to glass by 0.6 to 1.2 V, depending on the layer, so only the mean of many is a prediction. A state's shares are as the DFT code divides it among the atoms, and another division would give other shares.", "zero_of_the_shifts": "The blank only adds HfO₂ to HfO₂, which should shift nothing, yet its vacuum step lies 0.26 ± 0.05 V from that of the stack with no layer, for an unknown cause. So the zero of these shifts is unsure by about that much, and those from the blank were mostly more negative than the measured ones. This layer's mean shift is negative from the blank and positive from the stack with no layer, so the calculation doesn't show which way it moves a threshold.", "threshold_shift_of_all_cells_V": {"mean": -0.127, "standard_error": 0.072, "cells": 121, "mean_from_the_stack_with_no_layer": 0.141}, "r2SCAN": {"vacuum_step_hafnia_less_silica_eV": -1.713, "slab_gap_eV": 2.063, "highest_filled_state_shares": {"O": 0.95, "Si": 0.0, "Hf": 0.04, "V": 0.01, "Sc": 0.0}, "lowest_empty_state_shares": {"O": 0.19, "Si": 0.0, "Hf": 0.02, "V": 0.79, "Sc": 0.01}, "threshold_shift_V": 0.068, "largest_force_left_eV_per_angstrom": 0.083, "dopants": {"Sc": {"effective_coordination_number": 5.69, "oxygen_bond_angstrom": 2.145, "share_of_its_oxygens_on_Si": 0.0, "share_of_its_oxygens_on_Hf": 0.73}, "V": {"effective_coordination_number": 3.59, "oxygen_bond_angstrom": 1.715, "share_of_its_oxygens_on_Si": 0.17, "share_of_its_oxygens_on_Hf": 0.48}}, "Si_O_Si_bridges": 46, "oxygens_on_one_Si": 4, "O_O_bonds": 0}, "structure_from_the_learned_potentials": {"cell_angstrom": [10.5, 10.5, 30.0], "elements": "O O O O O O Si Si Si O O O Si O Si Si Si Si O O O O O Si O O O Si O O Si O O O Si O O O Si O O Si O O O O O Si Si O Si O O O O O Si O O Si O Si O Si Si Si O O Si O O O O Hf Hf O Hf Hf O O Hf O O O Hf O O O O O O O Hf O Hf O O O O O Hf Hf O O O Hf Hf Hf O Hf O Hf O O O Hf O Hf O O O O O Hf O O O O O Hf O O Hf O Hf O O O Hf O O Hf Hf O V V V O O O Sc V O O O O O V O O V Sc O O O O O O O O", "tags": "11001100000011010001100001110101101101101100000100001011100001010101011112222112122221212122212121222122211211112112121221211112221211111111221211111111111111111111111111", "positions_angstrom": [[3.067, 5.371, 10.737], [2.543, 4.866, 13.468], [2.245, 6.961, 6.108], [9.739, 0.756, 5.322], [0.515, 1.178, 11.08], [7.375, 10.049, 10.028], [4.377, 3.445, 6.89], [8.325, 4.834, 6.67], [2.793, 5.748, 7.036], [3.972, 4.904, 6.257], [1.731, 2.239, 8.96], [9.006, 8.667, 5.649], [5.145, 0.017, 12.285], [4.233, 9.279, 12.756], [6.05, 4.673, 8.898], [7.93, 0.145, 11.45], [5.438, 9.182, 6.726], [8.047, 7.608, 6.446], [8.058, 1.578, 7.092], [2.051, 3.108, 11.496], [3.506, 7.85, 10.715], [2.16, 9.079, 7.859], [0.265, 2.458, 6.898], [9.608, 6.411, 8.681], [4.755, 3.789, 8.45], [6.847, 3.874, 10.119], [0.702, 5.333, 11.859], [0.361, 10.116, 11.348], [3.973, 8.956, 6.05], [6.704, 3.082, 12.895], [6.451, 1.424, 6.97], [8.063, 1.751, 11.206], [6.086, 5.612, 14.516], [10.213, 9.863, 7.529], [9.908, 4.819, 11.07], [10.364, 3.581, 10.112], [1.187, 9.284, 5.451], [5.443, 6.023, 9.64], [2.208, 4.659, 11.895], [9.506, 5.06, 7.782], [9.338, 6.06, 10.21], [2.264, 6.228, 14.266], [5.422, 9.258, 8.369], [1.712, 4.614, 7.508], [3.032, 2.526, 6.776], [6.487, 8.022, 6.32], [5.645, 2.652, 6.258], [3.867, 6.47, 9.877], [9.346, 2.083, 6.232], [3.34, 6.514, 8.349], [2.411, 8.58, 6.323], [6.914, 4.845, 7.517], [6.747, 10.333, 12.537], [8.411, 7.38, 8.055], [0.37, 9.358, 9.954], [9.338, 9.981, 11.933], [1.048, 2.504, 10.394], [0.404, 7.352, 8.452], [8.251, 6.157, 5.733], [1.647, 2.975, 7.53], [6.047, 0.08, 6.166], [2.954, 8.503, 12.13], [5.942, 1.275, 8.503], [7.529, 3.259, 11.479], [10.173, 9.781, 5.908], [5.91, 10.419, 9.401], [8.738, 3.546, 5.748], [4.929, 0.196, 10.671], [0.667, 8.96, 8.472], [4.382, 3.786, 12.285], [1.678, 9.517, 12.07], [4.638, 1.29, 13.17], [3.74, 9.236, 19.045], [2.065, 4.39, 23.146], [9.062, 4.384, 23.152], [0.313, 0.249, 22.854], [0.319, 6.974, 24.248], [7.257, 8.044, 20.551], [5.608, 9.312, 20.966], [7.316, 5.499, 22.867], [5.557, 5.267, 19.238], [7.316, 0.25, 22.861], [5.568, 5.83, 24.678], [0.298, 2.97, 22.663], [3.815, 1.721, 24.247], [5.449, 9.293, 17.256], [2.063, 0.581, 24.664], [3.728, 1.357, 18.864], [5.562, 3.018, 24.632], [2.144, 9.359, 21.043], [2.074, 8.274, 24.61], [3.832, 8.223, 22.659], [0.31, 1.722, 24.246], [7.855, 8.151, 16.239], [3.823, 6.976, 24.247], [0.366, 6.414, 19.122], [9.069, 8.271, 24.624], [3.821, 3.939, 18.977], [2.069, 5.834, 24.67], [2.057, 3.02, 24.613], [5.569, 9.635, 23.143], [0.356, 7.874, 20.587], [9.065, 0.576, 24.672], [3.818, 0.25, 22.852], [5.573, 8.272, 24.622], [7.376, 2.645, 20.51], [4.185, 2.834, 17.135], [5.568, 4.385, 23.155], [3.786, 6.625, 18.796], [3.832, 2.643, 20.58], [2.054, 4.081, 20.984], [3.873, 7.949, 20.599], [5.56, 0.575, 24.67], [0.481, 1.432, 18.758], [2.147, 6.844, 20.832], [7.312, 1.722, 24.254], [5.591, 1.584, 20.543], [9.064, 9.635, 23.145], [5.547, 1.504, 17.142], [9.072, 5.828, 24.676], [3.823, 2.971, 22.666], [1.568, 4.821, 17.266], [3.82, 5.498, 22.862], [2.12, 0.051, 19.334], [5.588, 6.766, 20.663], [5.497, 4.103, 20.967], [5.432, 6.991, 16.682], [9.056, 3.019, 24.63], [7.311, 2.968, 22.669], [2.067, 9.639, 23.139], [9.184, 1.542, 20.688], [0.315, 5.496, 22.861], [5.642, 0.338, 18.735], [2.062, 1.539, 20.792], [0.336, 2.692, 20.612], [9.11, 4.12, 21.0], [0.414, 9.322, 19.217], [8.976, 9.367, 20.935], [9.137, 0.053, 19.167], [2.231, 2.395, 16.768], [0.313, 8.221, 22.662], [7.321, 6.975, 24.254], [9.035, 5.377, 19.252], [7.322, 8.22, 22.664], [0.644, 9.414, 16.649], [0.734, 2.853, 17.487], [5.035, 5.516, 15.685], [8.959, 6.831, 20.662], [9.471, 5.759, 17.112], [7.325, 4.138, 19.132], [3.661, 8.118, 17.31], [5.053, 2.98, 13.455], [7.479, 1.25, 18.946], [3.382, 6.357, 15.46], [1.334, 7.669, 17.053], [0.794, 6.149, 14.983], [10.093, 2.76, 16.42], [6.789, 8.055, 17.373], [7.404, 9.225, 18.828], [5.398, 4.558, 17.191], [0.561, 6.102, 16.737], [2.109, 5.388, 19.412], [7.206, 6.686, 18.69], [8.706, 4.256, 11.971], [0.111, 3.888, 18.983], [2.182, 10.058, 17.214], [4.496, 3.574, 15.117], [9.67, 10.159, 17.188], [2.476, 7.41, 13.209], [0.641, 9.422, 15.069]]}, "structure_after_r2SCAN": {"cell_angstrom": [10.5, 10.5, 30.0], "elements": "O O O O O O Si Si Si O O O Si O Si Si Si Si O O O O O Si O O O Si O O Si O O O Si O O O Si O O Si O O O O O Si Si O Si O O O O O Si O O Si O Si O Si Si Si O O Si O O O O Hf Hf O Hf Hf O O Hf O O O Hf O O O O O O O Hf O Hf O O O O O Hf Hf O O O Hf Hf Hf O Hf O Hf O O O Hf O Hf O O O O O Hf O O O O O Hf O O Hf O Hf O O O Hf O O Hf Hf O V V V O O O Sc V O O O O O V O O V Sc O O O O O O O O", "tags": "11001100000011010001100001110101101101101100000100001011100001010101011112222112122221212122212121222122211211112112121221211112221211111111221211111111111111111111111111", "positions_angstrom": [[3.063, 5.47, 10.737], [2.745, 4.833, 13.43], [2.245, 6.961, 6.108], [9.739, 0.756, 5.322], [0.628, 1.21, 11.153], [7.398, 10.035, 10.008], [4.377, 3.445, 6.89], [8.325, 4.834, 6.67], [2.793, 5.748, 7.036], [3.972, 4.904, 6.257], [1.731, 2.239, 8.96], [9.006, 8.667, 5.649], [5.203, 0.097, 12.258], [4.321, 9.344, 12.756], [6.05, 4.673, 8.898], [7.998, 0.168, 11.397], [5.438, 9.182, 6.726], [8.047, 7.608, 6.446], [8.058, 1.578, 7.092], [2.184, 3.152, 11.464], [3.635, 7.931, 10.65], [2.16, 9.079, 7.859], [0.265, 2.458, 6.898], [9.608, 6.411, 8.681], [4.755, 3.789, 8.45], [6.896, 3.875, 10.085], [0.745, 5.321, 11.953], [0.432, 10.14, 11.349], [3.973, 8.956, 6.05], [6.847, 2.965, 12.819], [6.451, 1.424, 6.97], [8.195, 1.755, 11.068], [6.608, 5.647, 14.335], [10.213, 9.863, 7.529], [9.977, 4.846, 11.098], [10.458, 3.617, 10.149], [1.187, 9.284, 5.451], [5.467, 6.026, 9.635], [2.264, 4.7, 11.888], [9.506, 5.06, 7.782], [9.414, 6.08, 10.227], [2.661, 6.24, 14.202], [5.422, 9.258, 8.369], [1.712, 4.614, 7.508], [3.032, 2.526, 6.776], [6.487, 8.022, 6.32], [5.645, 2.652, 6.258], [3.909, 6.514, 9.856], [9.346, 2.083, 6.232], [3.34, 6.514, 8.349], [2.411, 8.58, 6.323], [6.914, 4.845, 7.517], [6.808, 10.445, 12.502], [8.411, 7.38, 8.055], [0.4, 9.427, 9.936], [9.396, 10.004, 11.912], [1.131, 2.525, 10.42], [0.404, 7.352, 8.452], [8.251, 6.157, 5.733], [1.647, 2.975, 7.53], [6.047, 0.08, 6.166], [3.078, 8.551, 12.071], [5.942, 1.275, 8.503], [7.636, 3.239, 11.394], [10.173, 9.781, 5.908], [5.932, 10.415, 9.387], [8.738, 3.546, 5.748], [4.959, 0.225, 10.651], [0.667, 8.96, 8.472], [4.647, 3.935, 12.141], [1.752, 9.49, 12.026], [4.654, 1.393, 13.083], [4.362, 9.296, 18.913], [2.699, 4.394, 23.002], [9.696, 4.388, 23.008], [0.948, 0.252, 22.71], [0.953, 6.977, 24.103], [7.868, 8.098, 20.402], [6.234, 9.328, 20.841], [7.951, 5.503, 22.723], [6.169, 5.324, 19.097], [7.951, 0.254, 22.717], [6.202, 5.833, 24.534], [0.932, 2.974, 22.519], [4.449, 1.724, 24.103], [6.062, 9.385, 17.104], [2.698, 0.584, 24.52], [4.349, 1.429, 18.7], [6.196, 3.022, 24.487], [2.773, 9.384, 20.895], [2.708, 8.277, 24.466], [4.467, 8.226, 22.515], [0.944, 1.725, 24.102], [8.48, 8.21, 16.116], [4.458, 6.979, 24.102], [1.0, 6.476, 18.949], [9.703, 8.274, 24.48], [4.438, 4.004, 18.844], [2.704, 5.837, 24.526], [2.691, 3.024, 24.469], [6.203, 9.639, 22.998], [0.977, 7.927, 20.436], [9.699, 0.579, 24.528], [4.452, 0.254, 22.708], [6.208, 8.275, 24.478], [8.008, 2.68, 20.36], [4.766, 2.944, 16.994], [6.202, 4.388, 23.011], [4.411, 6.696, 18.657], [4.464, 2.682, 20.436], [2.679, 4.108, 20.834], [4.496, 7.99, 20.454], [6.194, 0.579, 24.526], [1.122, 1.496, 18.6], [2.764, 6.878, 20.693], [7.947, 1.725, 24.11], [6.226, 1.622, 20.363], [9.698, 9.638, 23.001], [6.154, 1.639, 16.952], [9.706, 5.832, 24.532], [4.457, 2.975, 22.522], [2.169, 4.892, 17.155], [4.455, 5.501, 22.718], [2.754, 0.103, 19.187], [6.213, 6.792, 20.534], [6.117, 4.129, 20.822], [5.994, 7.104, 16.477], [9.69, 3.022, 24.486], [7.945, 2.972, 22.525], [2.701, 9.643, 22.995], [9.812, 1.567, 20.531], [0.949, 5.5, 22.717], [6.28, 0.447, 18.511], [2.697, 1.566, 20.654], [0.967, 2.715, 20.465], [9.736, 4.135, 20.863], [1.045, 9.388, 19.085], [9.603, 9.392, 20.78], [9.752, 0.091, 19.002], [2.821, 2.474, 16.621], [0.947, 8.225, 22.517], [7.955, 6.979, 24.109], [9.649, 5.399, 19.133], [7.957, 8.223, 22.52], [1.289, 9.492, 16.494], [1.333, 2.93, 17.344], [5.572, 5.603, 15.515], [9.575, 6.87, 20.497], [10.008, 5.802, 17.057], [7.94, 4.205, 19.001], [4.268, 8.23, 17.17], [5.204, 3.053, 13.32], [8.121, 1.333, 18.758], [3.904, 6.402, 15.253], [1.93, 7.769, 16.941], [1.235, 6.232, 15.0], [10.69, 2.831, 16.278], [7.38, 8.106, 17.22], [8.023, 9.287, 18.67], [5.986, 4.667, 17.03], [1.107, 6.184, 16.745], [2.752, 5.438, 19.278], [7.765, 6.765, 18.512], [8.751, 4.268, 11.95], [0.717, 3.933, 18.852], [2.832, 10.129, 17.065], [4.895, 3.734, 15.005], [10.296, 10.197, 17.04], [2.704, 7.374, 13.091], [1.293, 9.514, 14.914]]}, "run_times": ["melt and quench of 2 cells with the learned potential PET-MAD, 64 runs (170 atoms): 3,135 to 6,532 s each on 4 vCPUs (AMD EPYC).", "r²SCAN relaxation, 127 runs (170 atoms): 95 to 1,466 s each on 16 vCPUs (AMD EPYC, Intel Xeon).", "HSE06 single point, 4 runs (170 atoms): 606 to 835 s each on 16 vCPUs (AMD EPYC)."]}